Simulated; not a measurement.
{"formula": "Ti3MnNi2Al3", "space_group": "P-62m", "property": "magnetocrystalline anisotropy and orbital moments", "method": {"name": "r²SCAN with spin–orbit coupling, in the projected form, by second variation, summed by tetrahedra, without the spins' canting", "program": "dft", "known_error": "On 20 ferromagnetic metals in our tests, given their measured structures and orders, it had the measured easy direction for 16 and the anisotropy constant within a factor of two for 10, but another order can reverse its sign. r²SCAN has no unique form for spins that can tilt. On 60 random magnets with small cells, in the DFT code but with smearing, older PAW data and coarser k-meshes, the spin–orbit part in its multicollinear form, which we trust less, differed from the projected form's by a median of 21%, and had the other sign for 6."}, "notes": ["In the calculated order, spins are opposed in all of the Mn–Ti pairs at 2.40 Å and in none of the Mn–Mn pairs at 2.88 Å. The real crystal's pattern can be another.", "The anisotropy is for 0 K, and includes the dipolar energy."], "caution": "The crystal's structure or ground state is in some doubt; see the notes after the results.", "values": {"anisotropy_constant_MJ_per_m3": -0.27, "anisotropy_energy_meV_per_magnetic_atom": -0.053, "easy_plane_at_right_angles_to": "c", "direction_is_clear_of_the_k_point_error": true, "spin_magnetisation_T": 0.07}, "structure": {"cell": {"a": 7.096, "c": 2.883}, "sites": [["Ti", "3f", 0.2699, 0, 0], ["Mn", "1b", 0, 0, 0.5], ["Ni", "2c", "1/3", "2/3", 0], ["Al", "3g", 0.6167, 0, 0.5]], "relaxed_in": "r²SCAN", "starting_structure": "a calculated one from the Alexandria database"}, "ground_state": {"method": "r²SCAN", "program": "dft", "energy_above_hull_meV_per_atom": 129, "magnetic_order": "ferrimagnetic", "kind_of_order_is_decided_in_this_method": false}, "notes_on_the_results": {"notes": ["Spin–orbit coupling is added to the collinear state by second variation. In r²SCAN the spin moments within atomic spheres are Ti 0.16, Mn −0.30, Ni 0.14 μB. The magnetic atoms are taken to be those of Ti and Mn.", "The spins lie in the plane at right angles to c. Along c they cost 0.053 meV per magnetic atom more, so K = −0.269 MJ/m³, to within about 0.057 from the k-points and how they are summed.", "In meV per magnetic atom, the energy along a less that along c is made of −0.0309 from spin–orbit coupling in second variation with smearing, −0.0222 from removing the smearing and +0.0003 from the dipolar fields between the atoms (without a sample's shape). Half the change in each element's spin–orbit energy is Ti +0.0017, Mn +0.0004, Ni −0.0335, Al +0.0003. That splits what two elements cause together equally between them, and would add up to the first part if second order were exact. The shares leave out what removing the smearing adds, so they are at best a rough guide to which element causes the anisotropy.", "Orbital moments projected on orthogonalised (Löwdin) atomic orbitals are all under 0.002 μB.", "The anisotropy field 2|K|/M would be 10.2 T, but no field, magnetic hardness or energy product is given as a value where μ₀M is under 0.2 T.", "The dipolar part is summed over the spin density of the run without spin–orbit coupling. It leaves out each atom's field on itself, taking an atom to be all the points that lie nearest to it.", "In its projected form, r²SCAN sees the spin density only along the direction that is being tested, so a tilt of the spins away from that direction has no exchange field. Symmetry lets the spins cant when they lie along some of these directions. The projected form leaves out the energy of that canting, which can exceed the whole anisotropy, and reverse its sign.", "The finest k-mesh has 9,477 points. The directions' energies are summed on it by tetrahedra, which have no smearing but converge more slowly with the k-mesh. The density, the spin and orbital moments and the elements' shares have a Gaussian smearing of 0.1 eV. The PAW data and the cutoff, of 528 eV, are the defaults of the DFT code.", "The remaining notes are on the crystal's structure and ground state.", "The magnetic order is undecided, since the lowest states are too close to rank with confidence. DFT often gives a metal weak moments that the real one lacks, so this one's may not be real."]}, "run_times": {"this_property": ["r²SCAN single point (9 atoms, 351 k-points, spin-polarised): 50 s on 4 vCPUs (Intel Xeon).", "NumPy and SciPy, dipolar sum over the spin density: 8 s on 4 vCPUs (Intel Xeon).", "r²SCAN single point with force-theorem magnetic anisotropy, continued from the converged state, 2 runs (9 atoms, 351 k-points, spin-polarised): 5.4 min (2,808-point k-mesh for the non-self-consistent bands) and 12 min (9,477-point k-mesh for the non-self-consistent bands) on 4 vCPUs (Intel Xeon).", "Together these used 72 vCPU-minutes."]}}